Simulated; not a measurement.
{"formula": "Ni4IrPd3", "space_group": "I4/mmm", "property": "Mössbauer parameters", "of": {"nucleus": "193Ir"}, "method": {"name": "r²SCAN", "program": "dft", "known_error": "These runs use the DFT code's usual PAW data, as the ground state did."}, "notes": ["The hyperfine field rests on the calculated magnetic order, leaves out its orbital and dipolar parts, which can be as large, and isn't given as a value. It has hardly been tested at this nucleus, and may be several times off.", "Spin–orbit coupling is left out, which can move the gradients at and beside Ir. In our tests it moved some heavy elements' by next to nothing, and Bi's in Bi₂Se₃ by over half.", "The gradients are those of the magnetic state, whose order, uneven filling of the orbitals or slight distortion can give a site a gradient or an asymmetry that the structure's symmetry forbids.", "The remaining notes are on the crystal's structure and ground state.", "The magnetic orders were compared without spin–orbit coupling, which is strong on Ir, and can change which is lowest.", "r²SCAN can give a metal moments that are too large, or that the real one lacks, and can choose the wrong order."], "structure": {"cell": {"a": 3.824, "c": 14.068}, "sites": [["Ni", "8g", 0, 0.5, 0.1223], ["Ir", "2a", 0, 0, 0], ["Pd", "2b", 0, 0, 0.5], ["Pd", "4e", 0, 0, 0.2521]], "relaxed_in": "r²SCAN", "starting_structure": "a calculated one from the Alexandria database"}, "values": {"sites": {"Ir": {"isomer_shift_mm_per_s": 0.42, "quadrupole_splitting_mm_per_s": 0.77, "Vzz_1e21_V_per_m2": 5.01, "asymmetry": 0, "Vzz_axis": "along c", "contact_hyperfine_field_T": null}}}, "ground_state": {"method": "r²SCAN", "program": "dft", "energy_above_hull_meV_per_atom": 72, "magnetic_order": "ferromagnetic"}, "notes_on_the_results": {"notes": ["The parameters are for atoms at rest. Velocities are for the γ ray of 73 keV. The splitting has the sign of eQVzz, for the ground level's tabulated quadrupole moment Q of +751 mb (Stone, IAEA, INDC(NDS)-0833, 2021).", "At Ir the calculation gives a contact hyperfine field of −63.2 T, counted as positive along the crystal's net spin moment.", "By Löwdin's projections in the DFT code, Ir's d orbitals hold 8.05 electrons, and dxy + dx²−y² − (dxz + dyz)/2 − dz² is 0.00, with z along the axis of Vzz. These counts move charge from anions to cations, so they compare only between sites with like neighbours, and to about 0.03 electron. A positive imbalance makes Vzz more positive, but uneven p orbitals, which aren't counted, often outweigh it.", "The isomer shift is against Ir metal, from the density at the nucleus by a straight line that is fitted to the measured shifts of 7 sites. So few sites make the known error itself unsure, and five of them are complex ions, which we calculated in salts of our own choice."]}, "run_times": {"this_property": ["r²SCAN single point with electric field gradients (8 atoms, 3,888 k-points, spin-polarised): 96 s on 16 vCPUs (Intel Xeon).", "r²SCAN single point with electric field gradients on a coarser k-mesh as a check (8 atoms, 1,728 k-points, spin-polarised): 3.4 min on 4 vCPUs (Intel Xeon).", "r²SCAN single point (8 atoms, 972 k-points, spin-polarised): 93 s on 4 vCPUs (AMD EPYC).", "Together these used 46 vCPU-minutes."]}}